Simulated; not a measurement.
{"formula": "AuSb2S2", "space_group": "P2_1/m", "property": "Mössbauer parameters", "of": {"nucleus": "121Sb"}, "method": {"name": "r²SCAN+rVV10", "program": "dft", "known_error": "In our tests its isomer shifts missed 16 measured ones by 0.5 mm/s on average, and its quadrupole couplings missed 83 measured ones of various elements, three of them Sb's, by 10% in the median."}, "notes": ["The parameters are for atoms at rest. Velocities are for the γ ray of 37.13 keV. The coupling is eQVzz, for the ground level's tabulated quadrupole moment Q of −543 mb (Stone, IAEA, INDC(NDS)-0833, 2021). A site's number counts its element's sites in the structure's order.", "The isomer shift is against InSb, from the density at the nucleus by a straight line that is fitted to the measured shifts of 16 sites. In our tests that line put InSb itself at +0.47 mm/s, and not at zero. How well it ranks similar crystals hasn't been tested.", "Spin–orbit coupling is left out, which can move the gradients at and beside Au and Sb. In our tests it moved some heavy elements' by next to nothing, and Bi's in Bi₂Se₃ by over half."], "values": {"sites": {"Sb1": {"isomer_shift_mm_per_s": -6.1, "quadrupole_coupling_mm_per_s": 9.34, "Vzz_1e21_V_per_m2": -21.3, "asymmetry": 0.1, "Vzz_axis": "towards a neighbouring S"}, "Sb2": {"isomer_shift_mm_per_s": -2.74, "quadrupole_coupling_mm_per_s": -11.55, "Vzz_1e21_V_per_m2": 26.3, "asymmetry": 0.79, "Vzz_axis": "at 16° to its shortest bond (to S)"}}, "mean_isomer_shift_mm_per_s": -4.42}, "structure": {"cell": {"a": 5.853, "b": 3.929, "c": 11.334, "beta": 88.09}, "sites": [["Au", "2e", 0.0506, 0.25, 0.0742], ["Sb", "2e", 0.6516, 0.25, 0.3732], ["Sb", "2e", 0.892, 0.25, 0.7755], ["S", "2e", 0.2615, 0.25, 0.4603], ["S", "2e", 0.472, 0.25, 0.7822]], "relaxed_in": "r²SCAN+rVV10", "starting_structure": "a calculated one from the Alexandria database"}, "ground_state": {"method": "r²SCAN+rVV10", "program": "dft", "energy_above_hull_meV_per_atom": 112, "magnetic_order": "none"}, "notes_on_the_results": {"notes": ["By Löwdin's projections, Sb1's valence shell holds 1.86 s and 2.39 p electrons, of which the p orbital along the axis of Vzz holds 0.88 electrons, and the two across it 0.76 each on average; Sb2's valence shell holds 1.82 s and 3.05 p electrons, of which the p orbital along the axis of Vzz holds 0.77 electrons, and the two across it 1.14 each on average. These counts move charge from anions to cations, so they compare only between sites with like neighbours, and to about 0.03 electron. In our tests such counts followed large changes of a gradient, but not always those of about 10%. In a few test crystals an s electron was worth about −19 mm/s of shift, and a p electron +1."]}, "run_times": {"this_property": ["r²SCAN+rVV10 single point with electric field gradients, 2 runs (10 atoms): 23 s (704 k-points) and 31 s (1,500 k-points) on 16 vCPUs (AMD EPYC).", "r²SCAN+rVV10 single point (10 atoms, 324 k-points): 18 s on 16 vCPUs (AMD EPYC).", "Together these used 19 vCPU-minutes."]}}